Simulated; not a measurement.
{"formula": "CuZn2Ga6", "space_group": "R3", "property": "relaxed structure and formation energy", "method": {"name": "r²SCAN", "program": "dft", "known_error": "On alloys and other crystals with few anions or none in our tests, it missed measured formation enthalpies by 0.05 eV per atom and volumes by 1.5% on average. Its competing phases and elements may have used any of our builds. Put on one zero, their energies agreed within 0.13 meV per atom in nine of ten, but about one magnetic run in fifty ended in another state."}, "notes": ["A learned potential took the relaxation's first steps, and DFT finished it. No distortion of lower symmetry was looked for, except any that an order of spins or orbitals brings, so the crystal may be unstable against one.", "The hull is built from a list of measured and predicted phases of these elements, in the same method. Most of those were relaxed by a learned potential and then loosely by DFT, which in a few left the potential's cell as it was.", "In our tests the cohesive energies of 22 transition metals missed by 0.4 eV per atom on average, and a compound carries its elements' errors in proportion.", "The states at the Fermi level are averaged over about 0.1 eV.", "A label such as Zn1 counts that element's sites, in the structure's order.", "The formation energy is relative to fcc Cu, hcp Zn and α-Ga.", "Our list of phases has no other structure of this formula, so none was compared."], "structure": {"cell": {"a": 5.988, "c": 14.885}, "sites": [["Cu", "3a", 0, 0, 0], ["Zn", "3a", 0, 0, 0.1674], ["Zn", "3a", 0, 0, 0.3331], ["Ga", "9b", 0.0352, 0.6029, 0.2316], ["Ga", "9b", 0.0699, 0.4204, 0.4094]], "relaxed_in": "r²SCAN", "before_relaxation": {"source": "a calculated one from the Alexandria database", "space_group": "R3", "cell": {"a": 6.056, "c": 15.339}, "sites": [["Cu", "3a", 0, 0, 0], ["Zn", "3a", 0, 0, 0.1632], ["Zn", "3a", 0, 0, 0.3255], ["Ga", "9b", 0.0332, 0.6025, 0.2322], ["Ga", "9b", 0.0737, 0.4065, 0.4082]]}}, "values": {"formation_energy_eV_per_atom": 0.105, "energy_above_hull_meV_per_atom": 143, "cohesive_energy_eV_per_atom": 2.55, "band_gap_eV": 0.0, "states_at_fermi_level_per_eV_per_atom": 0.3, "unenhanced_sommerfeld_coefficient_mJ_per_K2_per_mol_of_atoms": 0.71, "density_g_per_cm3": 6.6, "volume_Å3_per_atom": 17.12, "magnetic_order": "none", "dimensions_of_bonding": 3, "is_polar": true, "nearest_neighbours_Å": {"Cu–Ga": 2.47, "Zn–Zn": 2.47}, "neighbours": {"Cu": "6 Ga (3 at 2.47 and 3 at 2.49 Å) and 1 Zn at 2.49 Å", "Zn1": "1 Zn at 2.47 Å, 1 Cu at 2.49 Å and 6 Ga (3 at 2.59 and 3 at 2.67 Å)", "Zn2": "1 Zn at 2.47 Å and 6 Ga (3 at 2.60 and 3 at 2.91 Å)", "Ga1": "1 Cu at 2.49 Å, 2 Zn at 2.67 and 2.91 Å and 5 Ga at 2.75 to 3.12 Å", "Ga2": "1 Cu at 2.47 Å, 2 Zn at 2.59 and 2.60 Å and 5 Ga at 2.65 to 3.12 Å"}, "lowest_mixture_of_other_formulas": [{"formula": "Ga", "share_of_atoms": 0.66}, {"formula": "Cu17Zn35", "space_group": "P1", "share_of_atoms": 0.33, "formation_energy_eV_per_atom": -0.115, "structure_is_from": "the Materials Project"}, {"formula": "CuGa2", "space_group": "Fm-3m", "share_of_atoms": 0.009, "formation_energy_eV_per_atom": -0.099, "structure_is_by_analogy": true}], "energy_above_that_mixture_meV_per_atom": 143}, "notes_on_the_results": {"notes": ["The CuGa₂ in the mixture lies 21 meV per atom below a measured form, which is in space group P4/mmm (COD 1524302).", "No lower state came from starting with parallel spins."]}, "run_times": {"relaxation_and_ground_state": ["The learned potential PET-MAD, first guess at the structure, which DFT may not use (9 atoms): 10 s on 4 vCPUs (AMD EPYC).", "r²SCAN single point, 5 runs (9 atoms): from 14 s (6×6×6 k-mesh, light settings) to 34 s (8×8×8 k-mesh) on 4 vCPUs (Intel Xeon), summing to 1.9 min.", "r²SCAN relaxation, 2 runs (9 atoms): 22 s (8×8×8 k-mesh, 4 steps) and 27 s (320 k-points, 9 steps) on 16 vCPUs (Intel Xeon).", "r²SCAN single point with band energies (9 atoms, 7×7×7 k-mesh, bands at 246 k-points): 40 s on 16 vCPUs (Intel Xeon).", "Together these used 32 vCPU-minutes."]}}